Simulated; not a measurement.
{"formula": "AgAu4Sn", "space_group": "C2/m", "property": "electric field gradients and quadrupole couplings", "method": {"name": "r²SCAN", "program": "dft", "known_error": "These runs use's own PAW data, which differ from the ground state's."}, "notes": ["The gradients are for atoms at rest. Vzz is the tensor's principal value of largest size. A coupling is the size of eQVzz/h, for the isotope's tabulated quadrupole moment Q (Stone, IAEA, INDC(NDS)-0833, 2021). A site's number counts its element's sites in the structure's order.", "Spin–orbit coupling is left out, which can move the gradients at and beside Au and Sn. In our tests it moved some heavy elements' by next to nothing, and Bi's in Bi₂Se₃ by over half."], "caution": "Some of these results are doubtful; see the notes after them.", "values": {"sites": {"Ag": {"Vzz_1e21_V_per_m2": 3.36, "asymmetry": 0.05}, "Au1": {"Vzz_1e21_V_per_m2": 5.75, "asymmetry": 0.42, "Vzz_axis": "at 69° to its shortest bond (to Au)", "isotope": "197Au", "quadrupole_coupling_size_MHz": 76.0, "highest_NQR_line_MHz": 39.1}, "Au2": {"Vzz_1e21_V_per_m2": -4.99, "asymmetry": 0.32, "Vzz_axis": "at 83° to its shortest bond (to Sn)", "isotope": "197Au", "quadrupole_coupling_size_MHz": 66.0, "highest_NQR_line_MHz": 33.5}, "Sn": {"Vzz_1e21_V_per_m2": -3.51, "asymmetry": 0.57}}}, "structure": {"cell": {"a": 5.058, "b": 8.977, "c": 5.091, "beta": 107.57}, "sites": [["Ag", "2a", 0, 0, 0], ["Au", "4g", 0, 0.3326, 0], ["Au", "4h", 0, 0.1645, 0.5], ["Sn", "2d", 0, 0.5, 0.5]], "relaxed_in": "r²SCAN", "starting_structure": "a calculated one from the Alexandria database"}, "ground_state": {"method": "r²SCAN", "program": "dft", "energy_above_hull_meV_per_atom": 53, "magnetic_order": "none"}, "notes_on_the_results": {"notes": ["At Au1, a coarser mesh of k-points changes the gradient by 5%.", "At Au2, a coarser mesh of k-points changes the gradient by 6%.", "By Löwdin's projections in the DFT code, Au1's d orbitals hold 9.76 electrons, and dxy + dx²−y² − (dxz + dyz)/2 − dz² is +0.03, with z along the axis of Vzz; Au2's d orbitals hold 9.74 electrons, and dxy + dx²−y² − (dxz + dyz)/2 − dz² is −0.04, with z along the axis of Vzz. These counts move charge from anions to cations, so they compare only between sites with like neighbours, and to about 0.03 electron. A positive imbalance makes Vzz more positive, but uneven p orbitals, which aren't counted, often outweigh it.", "The gradient at Au1 and Au2 is less sure than the known error says. Those of linear gold(I) were 11 to 38% too small, and those of square-planar gold(III) up to 1.9 mm/s off, most of all where the measured one is near zero.", "At Ag and Sn, a coarser mesh of k-points may change the gradient by up to a quarter, or by 0.04 × 10²¹ V/m² where it is small."]}, "run_times": {"this_property": ["r²SCAN single point with electric field gradients (6 atoms, 16×16×16 k-mesh): 34 s on 16 vCPUs (Intel Xeon).", "r²SCAN single point with electric field gradients on a coarser k-mesh as a check (6 atoms, 1,760 k-points): 76 s on 4 vCPUs (Intel Xeon).", "r²SCAN single point (6 atoms, 864 k-points): 53 s on 4 vCPUs (AMD EPYC).", "Together these used 18 vCPU-minutes."]}}